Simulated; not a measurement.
{"material": "amorphous SiO₂/largely crystalline HfO₂ with an oxide layer of 75% Dy and 25% Sc", "family": "dipole layers between amorphous silica and largely crystalline hafnia", "design": {"dopant": "Sc", "codopant": "Dy", "share": 75}, "added_cations_1e14_per_cm2": {"Dy": 5.44, "Sc": 1.81}, "method": "Learned potentials made this structure. NEP89 quenched the two films, and PET-MAD relaxed them, and then, with every mass set to 25 u, melted the middle of the stack at 5000 K, held it at 3200 K for 4.5 ps, cooled it to 1400 K in 9 ps and then to 100 K, and relaxed it. r²SCAN in our DFT code at 500 eV (PAW, Γ point, dipole correction) then relaxed it for up to 12 steps, towards 0.12 eV/Å. Atoms tagged 0 stayed where the potentials put them, and those tagged 2 moved as one body. The undoped stacks' and crystalline oxides' values were calculated beforehand in our DFT code, with the same PAW files. A threshold shift is the vacuum step of a blank, which is the same stack with a layer of HfO₂, less this stack's. The learned potential is poor for open 4f shells, so it melted Y in place of Dy, and only the DFT relaxation tells the two apart. There Dy is trivalent, with its 4f electrons held in the core, so their levels are left out of the gap.", "check_against_measurements": "This method missed its check: for six elements, differences between mean shifts were 0.32 V off, where 0.25 was allowed and predicting no change gives 0.44. That supports a large change's direction, and not its size. The other quantities are unchecked. Measured with Dy alone, in other stacks: about −0.25 V from a 1 nm cap, of which an unknown share reached the interface (Van Elshocht et al., Journal of Vacuum Science and Technology B 27, 209, 2009). Measured with Sc alone, in other stacks: −0.05 V for a whole film of its oxide, with fixed charge taken out (Adachi et al., ECS Transactions 11(4), 157, 2007).", "limits": "There is no silicon channel, gate metal or fixed charge, and the layer was put at the interface by hand. The potentials have no explicit long-range electrostatics. PET-MAD's energies favour large dipoles more than r²SCAN's do, so it probably exaggerates differences between layers. The slab's free faces can set its gap. The melt's height is fixed by an assumed volume for each oxide, which the added thickness mostly repeats.", "note": "This is one small glass. Its step scatters from glass to glass by 0.6 to 1.2 V, depending on the layer, so only the mean of many is a prediction. A state's shares are as our DFT code divides it among the atoms, and another division would give other shares.", "caution": "Some of these results are doubtful; see the notes after them.", "zero_of_the_shifts": "The blank only adds HfO₂ to HfO₂, which should shift nothing, yet its vacuum step lies 0.26 ± 0.05 V from that of the stack with no layer, for an unknown cause. So the zero of these shifts is unsure by about that much, and those from the blank were mostly more negative than the measured ones.", "threshold_shift_of_all_cells_V": {"mean": -0.432, "standard_error": 0.078, "cells": 127, "mean_from_the_stack_with_no_layer": -0.169}, "r2SCAN": {"vacuum_step_hafnia_less_silica_eV": -0.936, "slab_gap_eV": 4.42, "highest_filled_state_shares": {"O": 0.95, "Si": 0.0, "Hf": 0.05, "Sc": 0.0, "Dy": 0.0}, "lowest_empty_state_shares": {"O": 0.5, "Si": 0.02, "Hf": 0.26, "Sc": 0.08, "Dy": 0.14}, "threshold_shift_V": -1.008, "largest_force_left_eV_per_angstrom": 0.232, "dopants": {"Dy": {"effective_coordination_number": 5.33, "oxygen_bond_angstrom": 2.254, "share_of_its_oxygens_on_Si": 0.72, "share_of_its_oxygens_on_Hf": 0.34}, "Sc": {"effective_coordination_number": 4.66, "oxygen_bond_angstrom": 2.037, "share_of_its_oxygens_on_Si": 0.6, "share_of_its_oxygens_on_Hf": 0.5}}, "Si_O_Si_bridges": 39, "oxygens_on_one_Si": 18, "O_O_bonds": 0}, "structure_from_the_learned_potentials": {"cell_angstrom": [10.5, 10.5, 29.0], "elements": "O O O O O Si Si O Si Si Si Si O O O O O O Si O O O Si O Si Si O Si Si O O O O O O Si O O O O Si O O O O Si Si Si O O O Si Si Si O O O O O O O Si O O O Si O O Si Si O O Hf Hf O Hf Hf O Hf O O O O O Hf O O O O Hf O O Hf Hf Hf Hf Hf O Hf O O Hf Hf O O O O O O O O Hf O O Hf O Hf O O O O O Hf O O Hf O O O O O Hf O O O O Hf O Hf O O O Hf O O Sc O O O Dy O O Dy O Dy O Dy O Dy Sc O O O Dy", "tags": "11100010101011010011110001001100010111001110101101010011110111000111000021212112221112111112212111112221211122222222222121111112212221112112122211111111111111111111", "positions_angstrom": [[7.453, 0.546, 9.844], [1.348, 8.148, 9.814], [9.103, 1.379, 15.227], [3.056, 2.138, 5.208], [9.836, 2.84, 7.501], [6.588, 8.017, 8.458], [0.024, 8.192, 10.736], [6.633, 6.939, 7.254], [2.876, 8.288, 9.339], [5.746, 5.693, 6.766], [7.146, 1.958, 10.565], [9.728, 3.36, 5.947], [9.579, 9.453, 10.287], [4.908, 3.136, 15.957], [7.892, 8.933, 8.303], [4.566, 3.429, 13.416], [4.562, 0.267, 6.376], [6.863, 2.815, 7.441], [6.119, 9.866, 14.137], [0.081, 4.292, 10.604], [10.115, 4.574, 14.349], [6.426, 7.351, 9.887], [1.737, 2.535, 6.042], [1.404, 1.349, 7.118], [3.181, 6.99, 6.621], [9.94, 5.422, 9.63], [0.522, 5.616, 8.45], [4.098, 9.515, 7.242], [9.119, 10.347, 14.687], [5.212, 9.769, 12.768], [2.936, 9.624, 8.394], [5.341, 8.984, 8.131], [10.031, 4.957, 6.072], [0.157, 2.238, 12.264], [1.696, 6.51, 6.22], [10.203, 2.737, 10.833], [3.77, 8.523, 10.684], [0.552, 6.321, 18.221], [3.284, 7.019, 8.256], [5.412, 4.876, 8.127], [6.142, 3.33, 12.952], [0.376, 1.812, 9.643], [5.847, 8.482, 14.996], [1.871, 3.975, 6.81], [6.307, 4.788, 12.209], [6.883, 3.196, 5.846], [1.176, 8.992, 13.528], [3.837, 3.765, 14.874], [3.531, 8.483, 6.119], [0.394, 8.252, 12.308], [0.426, 2.668, 5.086], [3.968, 8.759, 12.308], [5.512, 3.273, 8.241], [0.095, 1.511, 8.073], [9.754, 6.8, 10.488], [7.741, 10.011, 13.832], [2.61, 9.496, 12.925], [1.483, 8.088, 14.853], [6.562, 4.777, 5.717], [6.422, 2.012, 12.008], [8.544, 2.735, 10.669], [8.618, 10.088, 9.137], [9.449, 0.382, 7.976], [4.343, 6.039, 6.041], [8.344, 2.953, 5.238], [9.016, 5.255, 15.27], [5.977, 2.939, 9.76], [4.246, 7.347, 12.992], [0.892, 5.282, 6.912], [4.426, 1.811, 5.999], [4.299, 2.592, 7.422], [5.72, 2.302, 5.151], [7.396, 1.658, 23.484], [0.503, 2.424, 19.747], [2.143, 0.515, 23.903], [0.495, 7.835, 19.748], [3.896, 1.665, 23.484], [4.308, 9.09, 18.11], [9.072, 10.465, 18.578], [2.14, 5.769, 23.911], [0.393, 2.918, 21.905], [9.143, 8.208, 23.853], [5.61, 6.762, 19.788], [2.668, 10.365, 16.23], [4.001, 2.643, 19.79], [5.648, 0.515, 23.907], [0.542, 3.812, 18.312], [3.84, 4.019, 18.335], [2.307, 1.468, 19.765], [7.334, 2.734, 19.761], [1.916, 8.412, 17.712], [0.391, 5.444, 22.097], [3.891, 6.919, 23.481], [2.327, 10.403, 18.232], [9.144, 9.576, 22.374], [5.539, 5.361, 18.245], [7.489, 7.744, 19.834], [5.648, 4.049, 20.286], [9.326, 5.216, 18.354], [9.268, 6.745, 19.996], [9.141, 5.767, 23.914], [0.392, 1.661, 23.484], [5.645, 9.58, 22.378], [5.7, 0.587, 15.158], [5.643, 5.771, 23.91], [2.177, 9.29, 20.133], [5.636, 9.27, 20.294], [2.164, 3.93, 20.327], [7.396, 0.193, 22.086], [5.643, 2.957, 23.858], [9.144, 2.953, 23.866], [2.142, 9.582, 22.375], [2.14, 8.21, 23.847], [0.392, 8.17, 21.894], [7.394, 6.916, 23.483], [0.392, 0.197, 22.088], [9.143, 4.326, 22.392], [7.403, 2.916, 21.905], [5.639, 8.211, 23.853], [3.642, 6.491, 18.115], [3.894, 8.171, 21.895], [0.436, 0.79, 18.234], [2.165, 5.166, 18.762], [2.184, 6.66, 20.173], [10.017, 8.733, 18.204], [5.746, 10.456, 18.684], [9.525, 6.491, 16.276], [7.398, 8.165, 21.897], [3.892, 5.443, 22.098], [5.695, 1.464, 20.047], [3.897, 0.197, 22.091], [5.643, 4.331, 22.389], [2.145, 2.956, 23.858], [5.584, 6.414, 16.487], [8.973, 4.094, 20.037], [9.128, 1.558, 19.89], [0.391, 6.918, 23.48], [7.543, 6.301, 18.239], [3.859, 7.864, 19.76], [9.142, 0.51, 23.904], [8.991, 9.378, 20.294], [7.395, 5.443, 22.097], [2.14, 4.329, 22.387], [3.895, 2.918, 21.902], [6.778, 3.698, 18.077], [0.298, 8.015, 16.523], [3.641, 5.345, 14.995], [7.284, 9.055, 18.233], [7.736, 6.074, 14.665], [6.742, 5.337, 10.183], [8.481, 5.06, 9.117], [9.132, 9.254, 15.893], [5.572, 6.109, 14.066], [8.722, 4.198, 16.524], [7.159, 2.545, 16.141], [7.119, 3.356, 14.196], [7.486, 7.631, 16.366], [2.562, 2.728, 15.001], [0.341, 2.583, 14.304], [3.929, 1.289, 15.897], [0.109, 10.215, 13.946], [7.384, 1.116, 18.029], [4.143, 1.17, 18.003], [3.618, 7.851, 16.279]]}, "structure_after_r2SCAN": {"cell_angstrom": [10.5, 10.5, 29.0], "elements": "O O O O O Si Si O Si Si Si Si O O O O O O Si O O O Si O Si Si O Si Si O O O O O O Si O O O O Si O O O O Si Si Si O O O Si Si Si O O O O O O O Si O O O Si O O Si Si O O Hf Hf O Hf Hf O Hf O O O O O Hf O O O O Hf O O Hf Hf Hf Hf Hf O Hf O O Hf Hf O O O O O O O O Hf O O Hf O Hf O O O O O Hf O O Hf O O O O O Hf O O O O Hf O Hf O O O Hf O O Sc O O O Dy O O Dy O Dy O Dy O Dy Sc O O O Dy", "tags": "11100010101011010011110001001100010111001110101101010011110111000111000021212112221112111112212111112221211122222222222121111112212221112112122211111111111111111111", "positions_angstrom": [[7.411, 0.512, 9.768], [1.261, 8.123, 9.7], [8.991, 1.109, 15.166], [3.056, 2.138, 5.208], [9.836, 2.84, 7.501], [6.588, 8.017, 8.458], [-0.054, 8.122, 10.634], [6.633, 6.939, 7.254], [2.813, 8.265, 9.306], [5.746, 5.693, 6.766], [7.084, 1.886, 10.525], [9.728, 3.36, 5.947], [9.541, 9.436, 10.282], [4.787, 2.85, 15.927], [7.892, 8.933, 8.303], [4.49, 3.316, 13.39], [4.562, 0.267, 6.376], [6.863, 2.815, 7.441], [5.979, 9.507, 14.137], [0.001, 4.233, 10.604], [9.936, 4.215, 14.07], [6.432, 7.31, 9.871], [1.737, 2.535, 6.042], [1.404, 1.349, 7.118], [3.181, 6.99, 6.621], [9.896, 5.342, 9.577], [0.522, 5.616, 8.45], [4.098, 9.515, 7.242], [8.929, 10.069, 14.701], [5.104, 9.508, 12.751], [2.936, 9.624, 8.394], [5.341, 8.984, 8.131], [10.031, 4.957, 6.072], [0.117, 2.056, 12.224], [1.696, 6.51, 6.22], [10.146, 2.666, 10.844], [3.676, 8.414, 10.667], [0.155, 5.466, 18.124], [3.284, 7.019, 8.256], [5.412, 4.876, 8.127], [6.047, 3.087, 12.883], [0.358, 1.798, 9.639], [5.812, 8.051, 14.874], [1.871, 3.975, 6.81], [6.252, 4.548, 12.155], [6.883, 3.196, 5.846], [1.092, 8.704, 13.461], [3.705, 3.456, 14.841], [3.531, 8.483, 6.119], [0.324, 8.063, 12.194], [0.426, 2.668, 5.086], [3.832, 8.564, 12.291], [5.512, 3.273, 8.241], [0.095, 1.511, 8.073], [9.638, 6.752, 10.365], [7.589, 9.764, 13.805], [2.487, 9.334, 12.895], [1.436, 7.687, 14.666], [6.562, 4.777, 5.717], [6.252, 1.798, 11.897], [8.483, 2.651, 10.716], [8.61, 10.086, 9.119], [9.449, 0.382, 7.976], [4.343, 6.039, 6.041], [8.344, 2.953, 5.238], [8.864, 4.894, 15.025], [5.965, 2.927, 9.746], [4.041, 7.12, 12.939], [0.892, 5.282, 6.912], [4.426, 1.811, 5.999], [4.299, 2.592, 7.422], [5.72, 2.302, 5.151], [7.078, 0.769, 23.333], [0.173, 1.583, 19.618], [1.826, -0.375, 23.753], [0.1, 7.013, 19.568], [3.578, 0.776, 23.333], [3.932, 8.418, 17.972], [8.748, 9.672, 18.39], [1.823, 4.879, 23.761], [0.075, 2.029, 21.754], [8.826, 7.319, 23.702], [5.29, 5.95, 19.543], [2.242, 10.168, 16.146], [3.71, 1.89, 19.652], [5.33, -0.375, 23.756], [0.191, 2.952, 18.174], [3.555, 3.294, 18.204], [2.017, 0.668, 19.626], [7.051, 1.903, 19.637], [1.584, 7.795, 17.406], [0.073, 4.554, 21.946], [3.573, 6.029, 23.331], [2.081, 9.725, 18.091], [8.826, 8.687, 22.224], [5.252, 4.663, 17.967], [7.168, 6.974, 19.672], [5.351, 3.194, 20.116], [8.93, 4.393, 18.341], [8.903, 5.884, 19.917], [8.823, 4.877, 23.764], [0.075, 0.772, 23.334], [5.327, 8.69, 22.228], [5.473, 0.176, 15.178], [5.325, 4.881, 23.76], [1.848, 8.444, 19.958], [5.313, 8.429, 20.131], [1.85, 3.113, 20.161], [7.078, -0.696, 21.936], [5.325, 2.067, 23.708], [8.826, 2.064, 23.716], [1.825, 8.693, 22.224], [1.822, 7.32, 23.696], [0.075, 7.28, 21.744], [7.076, 6.026, 23.333], [0.075, -0.693, 21.938], [8.825, 3.436, 22.241], [7.085, 2.027, 21.755], [5.322, 7.321, 23.702], [3.29, 5.75, 17.912], [3.576, 7.281, 21.744], [0.12, -0.066, 18.152], [1.809, 4.38, 18.611], [1.856, 5.859, 19.987], [9.608, 7.856, 17.998], [5.439, 9.72, 18.568], [9.432, 6.254, 15.762], [7.08, 7.276, 21.746], [3.574, 4.553, 21.948], [5.404, 0.645, 19.97], [3.579, -0.693, 21.94], [5.326, 3.441, 22.238], [1.827, 2.066, 23.708], [5.365, 5.905, 16.348], [8.724, 3.205, 19.998], [8.805, 0.695, 19.772], [0.074, 6.028, 23.33], [7.306, 5.672, 18.028], [3.518, 7.085, 19.595], [8.824, -0.38, 23.754], [8.715, 8.508, 20.125], [7.077, 4.553, 21.947], [1.823, 3.44, 22.237], [3.577, 2.029, 21.751], [6.809, 3.142, 18.015], [0.025, 7.803, 16.19], [3.361, 5.018, 14.957], [6.952, 8.367, 18.114], [7.486, 5.608, 14.509], [6.775, 5.296, 10.195], [8.454, 4.941, 9.039], [8.807, 9.094, 16.007], [5.36, 5.782, 13.941], [8.598, 3.85, 16.291], [7.044, 2.078, 16.034], [7.008, 2.917, 14.113], [7.33, 7.086, 16.263], [2.456, 2.407, 14.927], [0.22, 2.294, 14.283], [3.678, 0.912, 15.905], [-0.071, 9.777, 14.042], [7.061, 0.45, 17.901], [3.921, 0.529, 17.915], [3.27, 7.067, 16.12]]}, "notes_on_the_results": {"known_limit": "Where our DFT code holds a lanthanide's 4f shell in the core, it uses pslibrary's PAW files with an added f projector. That projector was set by agreement with VASP, so a repeat in VASP isn't wholly independent. "}, "run_times": ["melt and quench of 2 cells with the learned potential PET-MAD, 64 runs (164 atoms): 2,870 to 5,125 s each on 4 vCPUs (AMD EPYC).", "r²SCAN relaxation in our DFT code, 128 runs (164 atoms): 122 to 1,159 s each on 16 vCPUs (AMD EPYC, Intel Xeon).", "HSE06 single point in our DFT code, 4 runs (164 atoms): 461 to 818 s each on 16 vCPUs (AMD EPYC, Intel Xeon)."]}